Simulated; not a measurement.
{"formula": "Ba5In", "space_group": "P4/mmm", "property": "magnetic ground state among collinear orders", "method": {"name": "r²SCAN", "program": "dft", "known_error": "On metals with no moment on V to Ni or in an f shell in our tests, it told rightly whether a magnet has a net moment or is an antiferromagnet in 4 of 7, gave moments to 7 of 18 that have no magnetic order, and made weak magnets' moments several times too large. Its competing phases and elements may have used any of our builds. Put on one zero, their energies agreed within 0.13 meV per atom in nine of ten, but about one magnetic run in fifty ended in another state."}, "notes": ["The moments are spins alone, and a site's is that within a sphere whose radius is about 0.4 of its atom's shortest bond.", "A label such as Ba2 counts that element's sites, in the structure's order."], "caution": "Some of these results are doubtful; see the notes after them.", "values": {"magnetic_order": "antiferromagnetic", "kind_of_order_is_decided_in_this_method": true, "net_moment_μB_per_formula_unit": 0.0, "site_moments_μB": {"Ba2": [0.05, -0.05], "Ba3": [0.05, -0.05], "In": [0.22, -0.22]}}, "structure": {"cell": {"a": 4.276, "c": 19.04}, "sites": [["Ba", "1a", 0, 0, 0], ["Ba", "2g", 0, 0, 0.3924], ["Ba", "2h", 0.5, 0.5, 0.193], ["In", "1d", 0.5, 0.5, 0.5]], "relaxed_in": "r²SCAN", "starting_structure": "a calculated one from the Alexandria database"}, "ground_state": {"method": "r²SCAN", "program": "dft", "energy_above_hull_meV_per_atom": 24}, "notes_on_the_results": {"notes": ["By their coarse meshes of k-points, the list's energies can be several meV off.", "Spins are parallel out to 18.14 Å, and opposed in all of the In–In pairs at 19.04 Å and in none at 19.12 Å. The spins form alternating (001) layers, 19.0 Å apart. DFT often gives a metal weak moments that the real one lacks, so this one's may not be real.", "This is the lowest state found from 11 collinear starts. The list's distances and energies, per In, are from rougher runs with fewer k-points, on the structure relaxed from parallel spins. With the two compared states relaxed and with the full k-points, this state lies 66 meV per In below the state whose large In spins are parallel."]}}